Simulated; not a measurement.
{"formula": "NiSbAs", "space_group": "Pmn2_1", "property": "optical response and colour of a metal", "method": {"name": "r²SCAN", "program": "dft", "known_error": "In our tests on 21 metals, its reflectance near 633 nm missed the measured one by 4 percentage points in the median, but by 19 to 28 in copper, TiN and AuAl₂, and in an earlier test by 38 in VN."}, "notes": ["The spectrum is that of independent particles, without local fields or spin–orbit coupling. The free electrons' damping isn't calculated, but taken as 0.1 eV. The transitions between bands are smeared by 0.1 eV, and their lifetimes, which would smooth peaks and dips, are left out.", "A reflectance is a flat surface's at normal incidence, and the colour is that of its mirror reflection in daylight. They and ε are means over polarisations. The film is free-standing and has that mean ε, and the sunlight is AM1.5G. The sphere is far smaller than the wavelength, and a value for a range is a mean over photon energy.", "The lowest plasmon is taken as the first energy at which ε₁ rises through zero with an ε₂ under 2, or under 5 if that zero is sharp. The strongest peak of energy loss can lie far higher. Over 8 eV ε₁ often grazes zero, so the plasmon can be many eV wide, and another zero could have counted. Its energy hasn't been tested against measurement."], "values": {"unscreened_plasma_energy_of_free_electrons_eV": 4.35, "least_unscreened_plasma_energy_over_polarisations_eV": 3.91, "polarisation_of_plasmon_and_onset": "along a", "lowest_plasmon_eV": 18.49, "interband_onset_eV": null, "reflectance_percent": {"450 nm": 61, "550 nm": 62, "633 nm": 60, "650 nm": 60}, "permittivity_at_633_nm": {"ε1": 6.0, "ε2": 36}, "interband_ε2": {"0.5 eV": 34, "0.75 eV": 22, "1 eV": 25, "1.25 eV": 26, "1.5 eV": 27, "2 eV": 35, "3 eV": 20, "5 eV": 7.2}, "colour_CIELAB": {"L*": 82, "a*": -1, "b*": 0, "C*": 1}, "sunlight_absorbed_by_an_opaque_piece_percent": 41, "daylight_through_a_10_nm_film_percent": 12, "width_of_hyperbolic_range_eV": 0.0, "absorption_of_a_small_sphere_in_water_um2_per_um3": {"400 to 700 nm": 9.6, "700 to 1350 nm": 3.7}, "mean_interband_ε2_from_800_to_2500_nm": 25}, "structure": {"cell": {"a": 3.714, "b": 6.039, "c": 4.986}, "sites": [["Ni", "2a", 0, 0.2324, 0], ["Sb", "2a", 0, 0.6218, 0.1961], ["As", "2a", 0, 0.8906, 0.7718]], "relaxed_in": "r²SCAN", "starting_structure": "a calculated one from the Open Quantum Materials Database"}, "ground_state": {"method": "r²SCAN", "program": "dft", "energy_above_hull_meV_per_atom": 16, "magnetic_order": "none"}, "notes_on_the_results": {"notes": ["The free electrons' plasma energy is 4.35 eV (4.9 along a, 3.9 along b and 4.2 along c). The plasmon is given for light polarised along a, where the crystal conducts best. That polarisation's ε₁ first rises through zero at 0.97 eV, but with an ε₂ of 19 that is too damped to count as a plasmon. The lowest zero that is sharp, or has little loss, is the plasmon at 18.49 eV.", "Up to 8 eV, the mean ε₂ of the transitions between bands has a local peak of 37 at 1.9 eV. For light polarised along a, the ε₂ of the transitions between bands is already over 1 at 0.3 eV, the lowest energy that is looked at, so no onset is given. A clear window, in which it stays under 1 just above the plasmon, is looked for only where the plasmon lies under 5 eV.", "At 633 nm, depending on the polarisation, it reflects 60% along a, 62% along b and 59% along c, a contrast of 3 points.", "The absorption of a small sphere of it in water has no strong, clear peak between 0.5 and 5 eV, but rises to 71 μm² per μm³ by 5 eV. The sphere's plasmon needs ε₁ near −3.5 and a small ε₂.", "From 0.65 eV to 0.96 eV, ε₁ is negative for one polarisation and positive for another, and that is the widest of several such stretches. But to count as hyperbolic it has to be larger in size than ε₂ in both, and no such range is 0.05 eV wide. Within that stretch it comes nearest at 0.85 eV, where ε is −9.7 + 20i along a, 12 + 26i along b and 9.9 + 25i along c.", "The remaining notes are on the crystal's structure and ground state.", "Another structure of this formula, one from Alexandria in space group Pmn2_1 too but with its atoms arranged differently, lies 5 meV per atom below the crystal."]}, "run_times": {"this_property": ["r²SCAN single point with independent-particle optics (6 atoms, 480 k-points, 240-point k-mesh for the optics, 94 bands, k·p interpolation between the k-points): 2.4 min on 4 vCPUs (Intel Xeon)."]}}